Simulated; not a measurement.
{"series": "The residual resistivity of NiAl (CsCl type) with Re on sites of Ni", "what_changes": "their number", "about": "These values are gathered from the members' own records, and the series may have further members that aren't given here. A pair of members is compared in the methods that have both. The methods disagree on it if two put it in opposite orders, each by more than any stated margin, and it's otherwise too close to tell if one is within that margin. Signs are counted likewise. A percentage is null where the mean size is within the margin. Agreement between methods doesn't show that they're right.", "quantities": [{"quantity": "the residual resistivity, in µΩ·cm", "methods_and_checks": ["The Kubo–Greenwood formula on plane-wave DFT in VASP, with our own extrapolation from an added scattering rate η to none, in three random supercells of about 200 sites, with their atoms at rest after relaxations by a learned potential and then PBEsol. The cells' scatter leaves a value unsure by several per cent or more, in all the methods alike, so close members' order is unsure. We didn't calculate whether a crystal would hold so much disorder. We compared about 680 of our results with about 3 defects for each 100 sites, in PBEsol, with the dilute limit by another method and program, which they needn't match exactly. In hosts with ample carriers, about 530 defects with no spin gave a median of 0.99 times that limit, with four fifths between 0.78 and 1.22 times, and all between 0.3 and 2.5. Another 70 weak scatterers, whose limit is under 5 µΩ·cm, gave 0.8 to 2.3 times, and 34 that were run with spin 0.2 to 1.9. In semimetals and other hosts with few carriers, 46 gave 0.1 to 3.3 times. That leaves out the cases that we call unresolved and ten whose guests lay in another place, and no larger amount was compared. The functionals share these errors, so their spread is no bound on them. This method narrowly passed its lab check on crystals. r²SCAN (or PBEsol, for three with moments) was off by a factor of 1.32 on average, where our limit for passing is 1.35, against the measured residual resistivities of 21 crystals with 2 to 26% of vacancies or solutes. It gave 0.6 to 1.3 times the measured value, but 3.5 times for one nitride whose perfect crystal is unstable. It put in the right order all ten pairs that differ only in amount, and whose measured values differ by over 20%. None had interstitials or exchanged atoms, and none was of NiAl, TiN, Ru, Mo, Rh or Ir."], "members": [{"member": "2.8 for each 100 of all its sites, which is 6% of its Ni sites", "r²SCAN": 24.1, "PBEsol": 25.0, "LDA": 25.4}, {"member": "11.8 for each 100 of all its sites, which is 24% of its Ni sites", "r²SCAN": 84.2, "PBEsol": 83.3, "LDA": 83.1}], "agreement": {"margin": 2.0, "all methods": {"on_each_member's_sign": {"agree": 2, "disagree": 0}, "on_each_pair's_order": {"agree": 1, "disagree": 0}}, "PBEsol against r²SCAN": {"on_each_member's_sign": {"agree": 2, "disagree": 0}, "on_each_pair's_order": {"agree": 1, "disagree": 0}, "mean_difference": 0.0, "mean_absolute_difference_as_percent_of_the_mean_size": 1.7, "mean_absolute_difference_in_changes_between_members_as_percent_of_their_mean_size": 3.0}, "LDA against r²SCAN": {"on_each_member's_sign": {"agree": 2, "disagree": 0}, "on_each_pair's_order": {"agree": 1, "disagree": 0}, "mean_difference": 0.1, "mean_absolute_difference_as_percent_of_the_mean_size": 2.2, "mean_absolute_difference_in_changes_between_members_as_percent_of_their_mean_size": 4.0}}}]}